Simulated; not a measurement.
{"formula": "HfCo4Rh", "space_group": "F-43m", "property": "optical response and colour of a metal", "method": {"name": "r²SCAN", "program": "dft", "known_error": "In our tests on 21 metals, its reflectance near 633 nm missed the measured one by 4 percentage points in the median, but by 19 to 28 in copper, TiN and AuAl₂, and in an earlier test by 38 in VN."}, "notes": ["The spectrum is that of independent particles, without local fields or spin–orbit coupling. The free electrons' damping isn't calculated, but taken as 0.1 eV. The transitions between bands are smeared by 0.1 eV, and their lifetimes, which would smooth peaks and dips, are left out.", "A reflectance is a flat surface's at normal incidence, and the colour is that of its mirror reflection in daylight. They and ε are means over polarisations. The film is free-standing and has that mean ε, and the sunlight is AM1.5G. The sphere is far smaller than the wavelength, and a value for a range is a mean over photon energy. The dip is the lowest clear local minimum from 390 to 750 nm, and its place is only rough.", "These are the figures of the magnetic order that is given, and can change much with that order. The plasma energy and colour can be far off if the moments are false.", "The lowest plasmon is taken as the first energy at which ε₁ rises through zero with an ε₂ under 2, or under 5 if that zero is sharp. The strongest peak of energy loss can lie far higher. Over 8 eV ε₁ often grazes zero, so the plasmon can be many eV wide, and another zero could have counted. Its energy hasn't been tested against measurement.", "The remaining notes are on the crystal's structure and ground state.", "r²SCAN puts the magnetic metals Cr, Fe and Co too low in energy beside many of their compounds, so one that has been made can seem unstable, most of all where that element is among its competing phases.", "The magnetic orders were compared without spin–orbit coupling, which is strong on Rh, and can change which is lowest.", "r²SCAN can give a metal moments that are too large, or that the real one lacks, and can choose the wrong order."], "values": {"unscreened_plasma_energy_of_free_electrons_eV": 3.34, "lowest_plasmon_eV": 9.58, "interband_onset_eV": null, "reflectance_percent": {"450 nm": 57, "550 nm": 54, "633 nm": 61, "650 nm": 62}, "permittivity_at_633_nm": {"ε1": -6.4, "ε2": 20}, "dip_in_reflectance": {"wavelength_nm": 560, "reflectance_percent": 53}, "interband_ε2": {"0.5 eV": 95, "0.75 eV": 81, "1 eV": 76, "1.25 eV": 44, "1.5 eV": 34, "2 eV": 19, "3 eV": 20, "5 eV": 10}, "plasmonic_quality_−ε1/ε2_at_633_nm": 0.32, "colour_CIELAB": {"L*": 79, "a*": 4, "b*": -2, "C*": 4}, "sunlight_absorbed_by_an_opaque_piece_percent": 35, "daylight_through_a_10_nm_film_percent": 22, "absorption_of_a_small_sphere_in_water_um2_per_um3": {"400 to 700 nm": 12, "700 to 1350 nm": 3.5}, "mean_interband_ε2_from_800_to_2500_nm": 64}, "structure": {"cell": {"a": 6.742}, "sites": [["Hf", "4a", 0, 0, 0], ["Co", "16e", 0.6253, 0.6253, 0.6253], ["Rh", "4c", 0.25, 0.25, 0.25]], "relaxed_in": "r²SCAN", "starting_structure": "a calculated one from the Alexandria database"}, "ground_state": {"method": "r²SCAN", "program": "dft", "energy_above_hull_meV_per_atom": 53, "magnetic_order": "ferromagnetic"}, "notes_on_the_results": {"notes": ["The mean ε₁ first rises through zero at 0.30 eV, but with an ε₂ of 157 that is too damped to count as a plasmon. The lowest zero that is sharp, or has little loss, is the plasmon at 9.58 eV.", "The mean ε₂ of the transitions between bands is already over 1 at 0.3 eV, the lowest energy that is looked at, so no onset is given. A clear window, in which it stays under 1 just above the plasmon, is looked for only where the plasmon lies under 5 eV.", "Between 0.5 and 5 eV, a small sphere of it in water absorbs with its most prominent peak at 4.76 eV, where its cross-section for each volume is 63 μm² per μm³ and ε is −2.5 + 8.0i. The sphere's plasmon needs ε₁ near −3.5 and a small ε₂."]}, "run_times": {"this_property": ["r²SCAN single point with independent-particle optics (6 atoms, 11×11×11 k-mesh, 115 bands, k·p interpolation between the k-points, spin-polarised): 89 s on 4 vCPUs (AMD EPYC)."]}}